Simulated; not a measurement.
{"formula": "LaHfCuAs3", "space_group": "P2_1/m", "property": "relaxed structure and formation energy", "method": {"name": "r²SCAN", "program": "dft", "known_error": "On compounds other than oxides and halides in our tests, it missed measured formation enthalpies by 0.06 eV per atom and volumes by 1.6% on average. Its competing phases and elements may have used any of our builds. Put on one zero, their energies agreed within 0.13 meV per atom in nine of ten, but about one magnetic run in fifty ended in another state."}, "notes": ["A learned potential took the relaxation's first steps, and DFT finished it. No distortion of lower symmetry was looked for, except any that an order of spins or orbitals brings, so the crystal may be unstable against one.", "The values with spin–orbit coupling rest on a further run, with no atom moved. All the others leave it out.", "The hull is built from a list of measured and predicted phases of these elements, in the same method. Most of those were relaxed by a learned potential and then loosely by DFT, which in a few left the potential's cell as it was.", "In our tests the cohesive energies of 22 transition metals missed by 0.4 eV per atom on average, and a compound carries its elements' errors in proportion.", "The states at the Fermi level are averaged over about 0.1 eV.", "A label such as As1 counts that element's sites, in the structure's order.", "Our list of phases has no other structure of this formula, so none was compared."], "values": {"formation_energy_eV_per_atom": -1.024, "energy_above_hull_meV_per_atom": 23, "cohesive_energy_eV_per_atom": 4.82, "band_gap_eV": 0.0, "states_at_fermi_level_per_eV_per_atom": 0.38, "unenhanced_sommerfeld_coefficient_mJ_per_K2_per_mol_of_atoms": 0.89, "density_g_per_cm3": 7.44, "volume_Å3_per_atom": 22.52, "magnetic_order": "none", "formation_energy_with_spin_orbit_eV_per_atom": -1.025, "band_gap_with_spin_orbit_eV": 0.0, "states_at_fermi_level_with_spin_orbit_per_eV_per_atom": 0.38, "dimensions_of_bonding": 3, "is_polar": false, "nearest_neighbours_Å": {"Cu–As": 2.43, "Hf–As": 2.7, "La–As": 3.03}, "neighbours": {"La": "7 As (2 at 3.03, 2 at 3.07 and 3 at 3.14 Å), 3 Cu (1 at 3.41 and 2 at 3.62 Å) and 2 La at 3.93 Å", "Hf": "6 As at 2.70 to 2.73 Å and 2 Cu at 3.23 Å [HfAs₆ octahedron, angles 87 to 94°]", "Cu": "4 As (3 at 2.43 and 1 at 2.49 Å), 2 Cu at 2.66 Å, 2 Hf at 3.23 Å and 1 La at 3.41 Å [CuAs₄ tetrahedron, angles 101 to 114°]", "As1": "1 Cu at 2.43 Å, 2 Hf at 2.70 Å and 3 La (2 at 3.07 and 1 at 3.14 Å)", "As2": "3 Hf (2 at 2.71 and 1 at 2.73 Å) and 2 La at 3.03 Å", "As3": "3 Cu (2 at 2.43 and 1 at 2.49 Å), 1 Hf at 2.72 Å and 2 La at 3.14 Å"}, "shortest_distances_of_other_pairs_Å": {"Hf–Hf": 3.87}, "lowest_mixture_of_other_formulas": [{"formula": "LaCuAs2", "space_group": "Fmm2", "share_of_atoms": 0.667, "formation_energy_eV_per_atom": -0.994, "structure_is_by_analogy": true}, {"formula": "HfAs", "space_group": "P6_3/mmc", "share_of_atoms": 0.333, "formation_energy_eV_per_atom": -1.151, "structure_is_from": "the Materials Project"}], "energy_above_that_mixture_meV_per_atom": 23}, "structure": {"cell": {"a": 8.1, "b": 3.934, "c": 8.8, "beta": 105.51}, "sites": [["La", "2e", 0.1934, 0.25, 0.2401], ["Hf", "2e", 0.6732, 0.25, 0.1535], ["Cu", "2e", 0.0859, 0.25, 0.5888], ["As", "2e", 0.1058, 0.25, 0.8697], ["As", "2e", 0.5528, 0.25, 0.8322], ["As", "2e", 0.7698, 0.25, 0.4741]], "relaxed_in": "r²SCAN", "before_relaxation": {"source": "a calculated one from the Alexandria database", "space_group": "P2_1/m", "cell": {"a": 8.061, "b": 3.947, "c": 8.851, "beta": 105.84}, "sites": [["La", "2e", 0.1956, 0.25, 0.2433], ["Hf", "2e", 0.6743, 0.25, 0.152], ["Cu", "2e", 0.0872, 0.25, 0.5916], ["As", "2e", 0.1026, 0.25, 0.8727], ["As", "2e", 0.5525, 0.25, 0.8313], ["As", "2e", 0.7635, 0.25, 0.4726]]}}, "notes_on_the_results": {"notes": ["Through its 7 As, La shares faces with 2 La, edges with 2 La, 4 Hf and 3 Cu, and corners with 6 Hf and 3 Cu. Through its 6 As, Hf shares edges with 4 La, 4 Hf and 2 Cu, and corners with 6 La and 1 Cu. Through its 4 As, Cu shares edges with 3 La, 2 Hf and 2 Cu, and corners with 3 La, 1 Hf and 2 Cu (Cu–As–Cu 108°).", "The formation energy is relative to double hcp La, hcp Hf, fcc Cu and black As (not its usual form).", "No lower state came from starting with parallel or opposed spins."]}, "run_times": {"relaxation_and_ground_state": ["The learned potential PET-MAD, first guess at the structure, which DFT may not use (12 atoms): 10 s on 4 vCPUs (Intel Xeon).", "r²SCAN single point, 5 runs (12 atoms): from 23 s (36 k-points, spin-polarised) to 33 s (144 k-points, light settings) on 4 vCPUs (Intel Xeon), summing to 2.5 min.", "r²SCAN single point, 9 runs: from 7 s (12 atoms, 120 k-points, spin-polarised, light settings) to 27 s (24 atoms, 72 k-points, spin-polarised, light settings) on 16 vCPUs, summing to 2.3 min.", "r²SCAN relaxation (12 atoms, 150 k-points, 5 steps): 11 s on 16 vCPUs (AMD EPYC).", "r²SCAN single point with band energies (12 atoms, 168 k-points, bands at 253 k-points): 38 s on 16 vCPUs (Intel Xeon).", "r²SCAN single point with density of states (12 atoms, 72 k-points, 576-point k-mesh for the density of states): 22 s on 16 vCPUs (Intel Xeon).", "r²SCAN+SOC single point with density of states (12 atoms, 72 k-points, 576-point k-mesh for the density of states): 2.2 min on 16 vCPUs (Intel Xeon).", "Together these used 1.7 vCPU-hours."]}}